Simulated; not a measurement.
{"formula": "K3Sc2InO6", "space_group": "C2/m", "property": "effective masses", "method": {"name": "r²SCAN without spin–orbit coupling or phonons, as the bare bands' conductivity masses, averaged over each edge's carriers at 300 K", "program": "The DFT code and BoltzTraP2 26.3.1", "known_error": "We have no test on bands as narrow as its holes', whose masses depend strongly on the functional, and whose real carriers often hop as small polarons, while in our tests the electrons' masses of 12 semiconductors were 8% off HSE06's."}, "notes": ["A carrier's mass is the harmonic mean over directions.", "The distance to the next band is the least at one k-point, among the states within 0.1 eV of the edge.", "Coordinates of k are in the reciprocal axes of the conventional cell.", "The remaining notes are on the crystal's structure and ground state.", "The gap in r²SCAN is typically 20 to 30% too narrow, by our tests."], "structure": {"cell": {"a": 5.619, "b": 9.731, "c": 6.4, "beta": 107.01}, "sites": [["K", "2a", 0, 0, 0], ["K", "4g", 0, 0.3346, 0], ["Sc", "4h", 0, 0.1668, 0.5], ["In", "2d", 0, 0.5, 0.5], ["O", "4i", 0.2181, 0, 0.6811], ["O", "8j", 0.2316, 0.3288, 0.6815]], "relaxed_in": "r²SCAN", "starting_structure": "a calculated one from the Alexandria database"}, "values": {"electron_mass_mₑ": 0.52, "electron_masses_by_direction_mₑ": {"at 2° from a": 0.46, "along b": 0.47, "at 2° from the normal to the ab plane": 0.65}, "electron_density_of_states_mass_mₑ": 0.51, "effective_density_of_conduction_states_at_300_K_per_cm3": 9.1e+18, "conduction_bottom_at": "Γ", "distance_to_the_next_conduction_band_eV": 1.05, "hole_mass_mₑ": 3.9, "hole_masses_by_direction_mₑ": {"at 2° from a": 2.9, "along b": 3.2, "at 2° from the normal to the ab plane": 9.0}, "hole_density_of_states_mass_mₑ": 7.8, "effective_density_of_valence_states_at_300_K_per_cm3": 5.5e+20, "valence_top_at": "zone-boundary point k = (0, 1, 0.5)", "distance_to_the_next_valence_band_eV": 0.0}, "ground_state": {"method": "r²SCAN", "program": "dft", "energy_above_hull_meV_per_atom": 20, "magnetic_order": "none"}, "run_times": {"this_property": ["r²SCAN single point with band energies, 5 runs (12 atoms, 63 k-points): from 8 s (bands at 107 k-points) to 22 s (bands at 320 k-points) on 16 vCPUs (Intel Xeon), summing to 71 s.", "BoltzTraP2, band interpolation and Boltzmann transport (12 atoms, 6 bands, 624 irreducible k-points): 6 s on 4 vCPUs (AMD EPYC).", "Together these used 19 vCPU-minutes."]}}